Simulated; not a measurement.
{"formula": "CePt2", "space_group": "Fd-3m", "property": "plasma frequency and Fermi velocity", "method": {"name": "r²SCAN", "program": "The DFT code and BoltzTraP2 26.3.1", "known_error": "In our tests on 28 metals, its plasma frequencies missed the measured ones by 13% in the median and were mostly too high, most of all in the magnets Fe and FeSn, at 1.7 and 2.6 times the measured."}, "notes": ["BoltzTraP2 interpolated the bands from 969 irreducible k-points. The sums over the Fermi surface are at 300 K, without spin–orbit coupling. The plasma frequency is Drude's, unscreened. All electrons are taken to have one mean free path λ, which isn't calculated. Correlations that make electrons heavier are left out.", "These are the figures of the magnetic order that is given, and can change much with that order.", "Where Ce's 4f states lie at the Fermi level, their correlation can make the real velocity and plasma frequency far lower.", "The remaining notes are on the crystal's structure and ground state.", "r²SCAN leaves the 4f electron of trivalent Ce at the Fermi level, which can make an insulator a metal. A partly filled 4f shell has several states in r²SCAN, and a calculation can end in one that is up to 0.1 eV per atom above the lowest.", "r²SCAN can give a metal moments that are too large, or that the real one lacks, and can choose the wrong order."], "caution": "The crystal's structure or ground state is in some doubt; see the notes after the results.", "values": {"plasma_frequency_eV": 2.4, "rms_fermi_velocity_1e5_m_per_s": 3.29, "resistivity_times_mean_free_path_1e-16_ohm_m2": 32.7, "spin_polarisation_of_current_percent": -65}, "structure": {"origin_choice": 2, "cell": {"a": 7.761}, "sites": [["Ce", "8a", 0.125, 0.125, 0.125], ["Pt", "16d", 0.5, 0.5, 0.5]], "relaxed_in": "r²SCAN", "starting_structure": "a calculated one from the Materials Project"}, "ground_state": {"method": "r²SCAN", "program": "dft", "energy_above_hull_meV_per_atom": 0, "magnetic_order": "ferromagnetic"}, "notes_on_the_results": {"notes": ["The mean plasma frequency is 1.01 eV for the majority spin and 2.18 eV for the minority spin, which add in squares. In these sums the two spins have 0.24 and 0.16 states per eV and atom, with root-mean-square velocities of 1.78 and 4.76 × 10⁵ m/s. With one relaxation time, the current's spin polarisation is 65%, in favour of the minority spin.", "The remaining notes are on the crystal's structure and ground state.", "Spin–orbit coupling takes the ground state's density of states at the Fermi level from 0.45 to 0.65 per eV per atom. So large a change may come from a sharp peak, and is then unreliable."]}, "run_times": {"this_property": ["r²SCAN single point with band energies, 2 runs (6 atoms, 1,024 k-points, spin-polarised): 70 s (bands at 35 k-points) and 71 s (bands at 72 k-points) on 4 vCPUs (AMD EPYC).", "r²SCAN single point with band energies, 8 runs (6 atoms, 1,024 k-points, spin-polarised): from 21 s (bands at 165 k-points) to 41 s (bands at 413 k-points) on 16 vCPUs (AMD EPYC), summing to 4.4 min.", "BoltzTraP2, band interpolation and Boltzmann transport, 5 runs (6 atoms): from 8 s (15 bands, 35 irreducible k-points) to 31 s (16 bands, 969 irreducible k-points) on 4 vCPUs (AMD EPYC), summing to 68 s.", "Together these used 85 vCPU-minutes."]}}